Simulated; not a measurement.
{"formula": "RaSrO2", "space_group": "R-3m", "property": "refractive index and optical absorption", "method": {"name": "r²SCAN by independent particles, moved to HSE06's gap, without excitons, local fields, phonons or spin–orbit coupling", "program": "dft", "known_error": "In our tests on 54 crystals with direct gaps over 1.2 eV, it missed the refractive index measured below the gap by 3% on average, while Abbe numbers were about a quarter too high, and absorption near the edge was often only half the measured."}, "notes": ["The onsets share the error of HSE06's gap. In our tests on 150 semiconductors to which it gave 1 to 4 eV, HSE06 missed the measured gap by 0.3 eV on average, and was up to about 1 eV too narrow in ionic ones.", "Coordinates of k are in the reciprocal axes of the conventional cell.", "The remaining notes are on the crystal's structure and ground state.", "Nearly all the compounds of Ra from which the hull is built are copies of like elements' compounds, so a missing competing phase is likelier than usual.", "The gap in r²SCAN is typically 20 to 30% too narrow, by our tests.", "With spin–orbit coupling a gap in r²SCAN is usually too narrow, so it needn't be nearer the real one than the gap without."], "caution": "Some of these results are doubtful; see the notes after them.", "values": {"refractive_index_at_long_wavelengths": 1.91, "electronic_permittivity": 3.64, "refractive_index_at_589_nm": 1.95, "birefringence_at_long_wavelengths": 0.003, "birefringence_at_589_nm": 0.0, "abbe_number": 30, "onset_of_direct_absorption_at_1_per_μm_eV": 3.92, "onset_above_band_gap_eV": 0.09, "onset_of_direct_absorption_at_10_per_μm_eV": 4.87, "direct_absorption_at_589_nm_per_μm": 0, "efficiency_of_an_ideal_solar_cell_0.5_μm_thick_by_direct_absorption_percent": 0.1}, "structure": {"cell": {"a": 3.834, "c": 19.02}, "sites": [["Ra", "3a", 0, 0, 0], ["Sr", "3b", 0, 0, 0.5], ["O", "6c", 0, 0, 0.2424]], "relaxed_in": "r²SCAN", "starting_structure": "a guess, made by putting other elements into another crystal's structure, with its cell estimated from like compounds, by learned potentials and a fit to DFT's volumes"}, "ground_state": {"method": "r²SCAN", "program": "dft", "energy_above_hull_meV_per_atom": 49, "magnetic_order": "none"}, "notes_on_the_results": {"notes": ["Every transition is moved up by 0.92 eV, which makes the least direct gap 3.84 eV, as in HSE06. That is also its band gap.", "The transition across r²SCAN's least direct gap, at the zone-boundary point k = (0, 0.5, 1), is weak: its Kane energy 2|p|²/m is 0.22 eV, as a mean over polarisations (0.09 across c and 0.49 along c). No transition at that point up to 3.0 eV higher has a mean Kane energy of 1 eV.", "The polarisations' onsets lie close together: their spread, from where one reaches 1 per μm to where all do, is 0.07 eV.", "Up to 11 eV, the mean ε₂, smoothed by 0.1 eV, has peaks of 3.1 at 7.2 eV, 4.7 at 8.3 eV and 4.6 at 9.8 eV.", "Spin–orbit coupling, which is left out, narrows the least direct gap by 0.14 eV, and may move the onsets by as much."]}, "run_times": {"this_property": ["HSE06 single point with band energies (4 atoms, 108 k-points, bands at 1 k-point): 9 s on 16 vCPUs (Intel Xeon).", "r²SCAN single point with independent-particle optics, 2 runs (4 atoms, 242 k-points): 8 s (1 k-point for the optics, 19 empty bands) and 4.6 min (27 empty bands, k·p interpolation between the k-points) on 4 vCPUs (Intel Xeon).", "Together these used 21 vCPU-minutes."]}}